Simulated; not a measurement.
{"subject": "Segregation of Cl in place of Ru to the Σ5 (310)[001] symmetric tilt boundary of RuAl (CsCl type)", "series": ["Guests in place of Ru at the Σ5 (310)[001] symmetric tilt boundary of RuAl (CsCl type), in which the guest changes", "Cl in place of Ru at the grain boundaries of RuAl (CsCl type), in which the boundary changes"], "method": "Plane-wave PAW r²SCAN, at a cutoff of 450 eV, with no spin–orbit coupling, zero-point energy or entropy. The periodic cell has 156 sites and one guest for every 0.84 nm² of the boundary, 8.9 Å from its images. Its size is fixed, and its second boundary, whose atoms are held, is 12.5 Å away. The learned potential PET-MAD proposed forms at the boundary from 50 starts. r²SCAN relaxed 7 of those forms, mostly the likeliest to be lowest. The perfect crystal, in a cell of 128 sites, was searched likewise. Throughout, the perfect crystal included, the guest replaces one Ru atom. It may prefer another sort of site, which isn't compared here. A guest beside a vacancy wasn't tried, and a large one may lie lower there. Relaxations ran to 0.015 eV/Å, looser than the program's default, on 4 k-points with a Gaussian smearing of 0.25 eV. Each energy is a single point on 26 k-points, at a smearing of 0.15 eV, with a search for lower electronic states, extrapolated to no smearing. In those the program solves a few k-points and interpolates to the rest, which isn't its default, and the search's trials take a coarser mesh. The other cells' meshes are about as dense. The other methods are such single points on r²SCAN's lowest structures, scaled to their own volume of RuAl: PBEsol (390 eV, lengths × 0.9975) and RPBE (390 eV, lengths × 1.0131). Neighbours are an element's atoms up to 1.25 times as far as its nearest. A Bader charge is left out where the program warned that the basins are ill-defined. A segregation energy is a form's energy less that of the guest's lowest form in the perfect crystal, so a negative one means that the boundary binds it. Whether the guest would dissolve or precipitate isn't tested.", "known_errors": "In our tests on 6 cases in conducting compounds, twice the area moved the lowest segregation energy by 0.03 eV on average (3% of the mean size, and at most 0.05 eV), and the change in the work of separation by 0.02 eV on average (2% of the mean size, and at most 0.03 eV). Harder searches on other potentials found a form over 0.05 eV lower, in the bulk or at the boundary, in 1 of 20 random cases, and on the faces in 1 of 20. The wider cells were of NiAl, RuAl and TiN, the searches were in those, ZrN and TaN, and neither had a silicide or an antisite.", "lab_check": "Too few measurements could be compared to pass or fail our segregation energies in conducting compounds. Against the only one, a loosely measured free energy in NiAl, r²SCAN bound the guest too strongly, by 438% of the measured size.", "clean_boundary": {"method": "r²SCAN", "crystal": "CsCl type", "sigma": 5, "disorientation_deg": 36.87, "energy_J_m2": 1.424, "excess_volume_A": 0.25, "work_of_separation_J_m2": 3.66, "roomiest_hole_radius_A": 2.05, "roomiest_hole_radius_in_the_bulk_A": 1.67, "repeat_in_coincidence_cells": 1, "found_by": "A search of 759 trials on interatomic potentials, ranked by the learned PET-MAD, varied the grains' slide, the boundary's number of atoms and its repeat, at the crystal's composition. r²SCAN relaxed the lowest candidates, and this is the lowest of those that ended soundly, or the simplest that ties with it."}, "in_the_perfect_crystal": [{"form": "in place of Ru", "r²SCAN": {"site_without_the_guest": {"neighbours": "8 Al at a mean 2.58 Å and 6 Ru at a mean 2.98 Å", "Voronoi_volume_A3": 13.3}, "guest_off_that_site_A": 0.55, "guest_to_neighbours_A": {"Al": [2.36, 2.66, 2.66, 2.68, 2.94], "Ru": [2.63, 2.65, 2.65]}, "guest_Voronoi_volume_A3": 14.9, "largest_move_of_the_host_A": 0.32, "guest_Bader_charge_e": -0.89, "guest_Hirshfeld_moment_muB": 0.0}, "PBEsol": {"guest_Hirshfeld_moment_muB": 0.0}, "RPBE": {"guest_Hirshfeld_moment_muB": 0.0}}], "at_the_boundary": [{"form": "in place of Ru, 0.2 Å from the plane (the roomiest site)", "such_places_per_nm2": 3.55, "r²SCAN": {"site_without_the_guest": {"neighbours": "3 Al at a mean 2.52 Å and 6 Ru at a mean 2.77 Å", "Voronoi_volume_A3": 15.1}, "guest_off_that_site_A": 0.78, "guest_to_neighbours_A": {"Ru": [2.33, 2.33, 2.47, 2.48], "Al": [2.34, 2.69]}, "guest_Voronoi_volume_A3": 15.1, "largest_move_of_the_host_A": 0.33, "guest_Bader_charge_e": -0.81, "guest_Hirshfeld_moment_muB": 0.0, "segregation_energy_eV": -1.83}, "PBEsol": {"guest_Hirshfeld_moment_muB": 0.0}, "RPBE": {"guest_Hirshfeld_moment_muB": 0.0}}, {"form": "off its site, 0.6 Å from the plane, with one Ru site left empty 1.5 Å away", "such_places_per_nm2": 3.55, "r²SCAN": {"site_without_the_guest": {"neighbours": "6 Al at a mean 2.57 Å and 7 Ru at a mean 2.86 Å", "Voronoi_volume_A3": 13.3}, "guest_off_that_site_A": 1.51, "guest_to_neighbours_A": {"Ru": [2.28, 2.28, 2.39], "Al": [2.71, 2.71, 3.02, 3.02, 3.19, 3.19]}, "guest_Voronoi_volume_A3": 16.2, "largest_move_of_the_host_A": 0.72, "guest_Bader_charge_e": -0.65, "guest_Hirshfeld_moment_muB": 0.0, "segregation_energy_eV": -0.72}}, {"form": "in place of Ru, 0.4 Å from the plane", "such_places_per_nm2": 3.55, "r²SCAN": {"site_without_the_guest": {"neighbours": "8 Al at a mean 2.77 Å and 7 Ru at a mean 3.01 Å", "Voronoi_volume_A3": 14.9}, "guest_off_that_site_A": 0.97, "guest_to_neighbours_A": {"Ru": [2.27, 2.3, 2.3], "Al": [2.63, 2.63, 2.86, 2.86]}, "guest_Voronoi_volume_A3": 15.6, "largest_move_of_the_host_A": 0.29, "guest_Bader_charge_e": -0.67, "guest_Hirshfeld_moment_muB": 0.0, "segregation_energy_eV": -0.65}}, {"form": "in place of Ru, 1.2 Å from the plane", "such_places_per_nm2": 3.55, "r²SCAN": {"site_without_the_guest": {"neighbours": "8 Al at a mean 2.61 Å and 7 Ru at a mean 3.18 Å", "Voronoi_volume_A3": 14.3}, "guest_off_that_site_A": 0.73, "guest_to_neighbours_A": {"Ru": [2.43, 2.51], "Al": [2.44, 2.56, 2.58, 2.83, 2.86, 2.92, 3.0]}, "guest_Voronoi_volume_A3": 15.7, "largest_move_of_the_host_A": 0.54, "guest_Hirshfeld_moment_muB": 0.0, "segregation_energy_eV": -0.21}}, {"form": "in place of Ru, 2.9 Å from the plane", "such_places_per_nm2": 3.55, "r²SCAN": {"site_without_the_guest": {"neighbours": "8 Al at a mean 2.58 Å and 5 Ru at a mean 3.04 Å", "Voronoi_volume_A3": 13.9}, "guest_off_that_site_A": 0.62, "guest_to_neighbours_A": {"Al": [2.39, 2.49, 2.67, 2.8, 2.8, 2.84], "Ru": [2.47, 2.65, 2.8]}, "guest_Voronoi_volume_A3": 14.9, "largest_move_of_the_host_A": 0.34, "guest_Bader_charge_e": -0.93, "guest_Hirshfeld_moment_muB": 0.0, "segregation_energy_eV": -0.13}}, {"form": "in place of Ru, 3.6 Å from the plane", "such_places_per_nm2": 3.55, "r²SCAN": {"site_without_the_guest": {"neighbours": "8 Al at a mean 2.58 Å and 7 Ru at a mean 3.12 Å", "Voronoi_volume_A3": 13.7}, "guest_off_that_site_A": 0.65, "guest_to_neighbours_A": {"Al": [2.33, 2.57, 2.67, 2.72, 2.87, 2.88], "Ru": [2.55, 2.56, 2.67]}, "guest_Voronoi_volume_A3": 14.7, "largest_move_of_the_host_A": 0.36, "guest_Bader_charge_e": -0.91, "guest_Hirshfeld_moment_muB": 0.0, "segregation_energy_eV": -0.11}}, {"form": "off its site, 1.0 Å from the plane, with one Ru site (the tightest) left empty 1.7 Å away", "such_places_per_nm2": 3.55, "r²SCAN": {"site_without_the_guest": {"neighbours": "8 Al at a mean 2.52 Å and 6 Ru at a mean 3.07 Å", "Voronoi_volume_A3": 12.7}, "guest_off_that_site_A": 1.68, "guest_to_neighbours_A": {"Al": [2.22, 2.22], "Ru": [2.38]}, "guest_Voronoi_volume_A3": 16.6, "largest_move_of_the_host_A": 0.65, "guest_Bader_charge_e": -1.02, "guest_Hirshfeld_moment_muB": 0.0, "segregation_energy_eV": 0.41}}], "lowest_form": {"segregation_energy_eV": {"r²SCAN": -1.83, "PBEsol": -1.78, "RPBE": -1.58}, "agreement": "The methods agree on the sign. In r²SCAN, PBEsol and RPBE the boundary binds the guest. They span 0.25 eV, or 14% of the largest."}, "cohesion": {"method": "The cell is parted at the weakest cut that was found for the clean boundary (others may be as weak) by 13 Å of vacuum, with a dipole correction, and relaxed. The change in the work of separation is the guest's energy on the faces less that in its lowest form at the boundary (Rice and Wang's measure), so a positive one strengthens it and a negative one embrittles it. This is ideal brittle parting, with no plasticity, and it matters only as far as the guest gathers there. r²SCAN relaxed 3 of the potential's forms on the faces.", "lab_check": "Too few measurements could be compared to pass or fail our changes to cohesion in conducting compounds. r²SCAN had the right sign for 0 of 2 guests that mechanical tests find to strengthen NiAl's boundaries, or for 2 of 2 with the guest left where the cut finds it. No other compound was checked.", "doubts": ["Some of these results are doubtful; see the notes after them."], "with_the_guest_in_its_lowest_form_on_or_just_under_either_face": {"form": "0.9 Å beyond the outermost plane of a face that ends in Ru, with one Ru site left empty 1.7 Å away", "r²SCAN": {"site_without_the_guest": {"neighbours": "6 Ru at a mean 2.68 Å and 2 Al at a mean 2.99 Å"}, "guest_off_that_site_A": 1.72, "guest_to_neighbours_A": {"Ru": [2.4, 2.4]}, "largest_move_of_the_host_A": 0.11, "guest_Bader_charge_e": -0.54, "guest_Hirshfeld_moment_muB": 0.05, "change_in_work_function_eV": 0.18, "segregation_energy_eV": -5.54}, "PBEsol": {"guest_Hirshfeld_moment_muB": 0.02}, "RPBE": {"guest_Hirshfeld_moment_muB": 0.03}, "change_in_work_of_separation_eV_per_guest": {"r²SCAN": -3.71, "PBEsol": -3.21, "RPBE": -3.52}, "at_this_coverage": {"r²SCAN": {"J_m2": -0.7, "percent_of_the_clean_work": -19.2}}, "agreement": "The methods agree on the sign. In r²SCAN, PBEsol and RPBE it lowers the work of separation of the boundary. They span 0.50 eV, or 13% of the largest."}, "with_the_guest_left_where_that_cut_finds_it": "the same form", "notes_on_the_results": {"doubts": ["In r²SCAN, PBEsol and RPBE, on the faces, the cell without the guest is magnetic, and the guest can change its moments."]}}, "structure": {"about": "The lowest form at the boundary, relaxed in r²SCAN, in Å, from the guest outwards. The boundary is normal to z.", "cell": [[8.949, 0.0, 0.0], [0.0, 9.433, 0.0], [0.0, 0.0, 25.033]], "atoms": "Cl 0.00 0.00 0.00; Ru -1.50 1.10 1.40; Ru 1.50 1.10 1.40; Al 0.00 -1.39 -1.88; Ru -1.53 -1.92 0.34; Ru 1.53 -1.92 0.34; Al 0.00 -0.72 2.59; Al 0.00 3.01 0.57; Al 0.00 1.61 -2.64; Ru 3.23 0.66 -0.62; Ru -3.23 0.66 -0.62; Al 2.96 -1.46 -1.75; Al -2.96 -1.46 -1.75; Ru 1.51 -0.29 -3.49; Ru -1.52 -0.29 -3.49; Al 0.00 -3.43 1.76; Al 2.96 -0.74 2.40; Al -2.96 -0.74 2.40; Ru -1.51 3.38 -1.44; Ru 1.51 3.38 -1.44; Al 0.00 2.18 3.36; Al 0.00 -4.00 -0.80; Al 2.99 2.96 0.61; Al -2.99 2.96 0.61; Ru 1.49 -3.21 -2.60; Ru -1.49 -3.21 -2.60; Al 2.95 1.69 -2.79; Al -2.96 1.69 -2.79; Ru 1.50 -2.52 3.46; Ru -1.50 -2.52 3.47; Ru -1.51 0.33 4.29; Ru 1.51 0.32 4.29; Ru 4.47 -1.65 0.37; Ru -4.47 1.10 1.56; Al 3.01 -3.43 1.76; Al -3.01 -3.43 1.76; Ru -1.49 4.04 2.33; Ru 1.49 4.04 2.34; Al 0.00 -2.19 -4.50; Al 2.97 2.22 3.40; Al -2.97 2.22 3.40; Al 2.96 -4.03 -0.79; Al -2.97 -4.03 -0.79; Ru 1.46 2.54 -4.52; Ru -1.47 2.54 -4.52; Al 0.00 0.60 -5.40; Al 0.00 4.33 -3.45; Al 0.00 -1.51 5.33; Ru 4.47 -0.26 -3.35; Ru 4.47 3.32 -1.43; Al 3.00 -2.19 -4.46; Al -3.00 -2.19 -4.46; Ru 4.47 -3.22 -2.57; Ru 4.47 -2.50 3.47; Ru 4.47 0.31 4.27; Al 0.00 -4.44 4.33; Al 3.00 0.62 -5.39; Al -3.00 0.62 -5.39; Al 0.00 1.25 6.15; Al 2.98 -1.52 5.33; Al -2.98 -1.52 5.33; Al 2.98 4.34 -3.47; Al -2.98 4.34 -3.47; Ru 1.48 3.16 5.26; Ru -1.49 3.16 5.26; Ru 4.47 4.04 2.33; Ru 1.50 -1.26 -6.35; Ru -1.50 -1.26 -6.35; Ru 4.47 2.55 -4.53; Al 2.98 -4.44 4.33; Al -2.98 -4.44 4.33; Ru 1.49 -4.11 -5.36; Ru -1.49 -4.11 -5.36; Al 2.99 1.26 6.16; Al -2.99 1.26 6.16; Ru 1.49 -3.43 6.21; Ru -1.49 -3.43 6.21; Al 0.00 3.49 -6.41; Ru 1.49 -0.57 7.18; Ru -1.49 -0.57 7.18; Ru 4.47 3.16 5.26; Ru 1.49 1.56 -7.29; Ru -1.49 1.56 -7.28; Ru 4.47 -1.26 -6.33; Al 2.97 3.49 -6.39; Al -2.97 3.49 -6.39; Al 0.00 -3.19 -7.22; Ru 4.47 -4.11 -5.36; Al 0.00 -0.29 -8.23; Al 0.00 4.16 7.16; Ru 4.47 -3.43 6.21; Al 2.98 -3.19 -7.22; Al -2.99 -3.19 -7.22; Al 0.00 -2.48 8.07; Ru 1.49 2.24 8.02; Ru -1.49 2.24 8.02; Ru 4.47 -0.57 7.18; Ru 4.47 1.57 -7.28; Al 2.98 -0.29 -8.23; Al -2.99 -0.29 -8.23; Al 2.98 4.16 7.16; Al -2.98 4.16 7.16; Al 2.98 -2.48 8.07; Al -2.99 -2.48 8.07; Al 0.00 0.47 9.06; Ru 4.47 2.24 8.02; Ru 1.49 -2.23 -9.08; Ru -1.50 -2.22 -9.08; Al 0.00 2.49 -9.14; Ru 1.49 4.40 -8.28; Ru -1.49 4.40 -8.28; Al 2.98 0.47 9.06; Al -2.98 0.47 9.06; Al 2.98 2.49 -9.15; Al -2.99 2.49 -9.15; Ru 1.49 -1.40 9.95; Ru -1.49 -1.40 9.95; Ru 1.49 -4.34 9.12; Ru -1.49 -4.34 9.12; Al 0.00 3.13 9.78; Ru 1.49 0.63 -10.22; Ru -1.49 0.63 -10.22; Ru 4.47 -2.22 -9.07; Ru 4.47 4.40 -8.27; Al 2.98 3.13 9.78; Al -2.98 3.13 9.78; Al 0.00 -1.36 -10.80; Al 0.00 -4.02 -10.13; Ru 4.47 -1.40 9.95; Ru 4.47 -4.34 9.12; Ru 4.47 0.63 -10.22; Al 0.00 -3.14 10.77; Al 2.98 -1.36 -10.80; Al -2.99 -1.36 -10.80; Al 2.98 -4.02 -10.13; Al -2.99 -4.02 -10.13; Ru 1.49 1.48 11.11; Ru -1.49 1.48 11.11; Al 2.98 -3.14 10.77; Al -2.99 -3.14 10.77; Ru 1.49 3.58 -11.07; Al 0.00 -0.55 11.71; Ru -1.49 3.58 -11.07; Al 0.00 1.76 -11.90; Ru 4.47 1.48 11.11; Al 2.98 -0.55 11.71; Al -2.99 -0.55 11.71; Al 2.98 1.76 -11.90; Al -2.99 1.76 -11.90; Ru 4.47 3.58 -11.07; Ru 1.49 -3.09 -12.15; Ru -1.49 -3.09 -12.15; Ru 0.00 4.20 11.97; Ru 2.98 4.20 11.97; Ru -2.99 4.20 11.97; Ru 4.47 -3.09 -12.15"}, "run_times": ["relaxations with the learned potential PET-MAD, which propose the guest's sites, 3 runs (128 to 156 atoms): 54 to 267 s each on 16 vCPUs (AMD EPYC, Intel Xeon).", "r²SCAN relaxation, 14 runs (128 to 156 atoms): 93 to 369 s each on 8 vCPUs (AMD EPYC).", "r²SCAN single point, with a search for lower electronic states, in the DFT code (128 atoms): 162 s on 16 vCPUs (AMD EPYC).", "r²SCAN single point, with a search for lower electronic states, in the DFT code, 6 runs (128 to 156 atoms): 33 to 248 s each on one H200.", "PBEsol stresses of the perfect crystal, for its lattice, in the DFT code (2 atoms): 5 s on 16 vCPUs (AMD EPYC).", "PBEsol single point, with a search for lower electronic states, in the DFT code, 3 runs (128 to 156 atoms): 19 to 23 s each on one H100.", "RPBE stresses of the perfect crystal, for its lattice, in the DFT code (2 atoms): 5 s on 16 vCPUs (AMD EPYC).", "RPBE single point, with a search for lower electronic states, in the DFT code, 3 runs (128 to 156 atoms): 18 to 57 s each on one H200.", "RPBE single point, with a search for lower electronic states, in the DFT code, 3 runs (128 to 156 atoms): 21 to 69 s each on one H100.", "r²SCAN single point, with a search for lower electronic states, in the DFT code, 6 runs (156 atoms): 43 to 113 s each on one H100.", "PBEsol single point, with a search for lower electronic states, in the DFT code, 3 runs (156 atoms): 20 to 111 s each on one H200.", "r²SCAN relaxation, in which at least one calculation stopped for want of memory: 240 s on 8 vCPUs (AMD EPYC).", "r²SCAN relaxation (156 atoms): 448 s on 16 vCPUs (AMD EPYC).", "r²SCAN relaxation, 2 runs (156 atoms): 30 to 34 s each on one H100.", "r²SCAN relaxation, 3 runs (156 atoms): 29 to 31 s each on one H200.", "r²SCAN single point, with a search for lower electronic states, in the DFT code (156 atoms): 3,758 s on 32 vCPUs (AMD EPYC)."]}